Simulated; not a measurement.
{"formula": "Ag3SbO4", "space_group": "P4_122", "property": "band gap under pressure", "method": {"name": "r²SCAN, from cells of slightly less and more volume with the shape and atoms relaxed, at 0 K", "program": "dft", "known_error": "In our tests of r²SCAN on nine mostly stiff crystals without moments, the gap's dE/d ln V was on average 1.0 eV from the measured one and its dE/dP 7 meV per GPa, though a soft crystal's error per GPa can be many times that."}, "notes": ["The slopes leave out spin–orbit coupling, which can change them.", "The remaining notes are on the crystal's structure and ground state.", "r²SCAN puts Cu's and Ag's filled d levels too high, so such a compound's gap is typically 0.8 to 1.5 eV too narrow, and can close."], "caution": "Some of these results are doubtful; see the notes after them.", "values": {"gap_slope_with_pressure_meV_per_GPa": -18.5, "gap_slope_with_log_volume_eV": 1.74, "least_direct_gap_slope_with_log_volume_eV": 0.63, "hydrostatic_bulk_modulus_GPa": 93.7}, "structure": {"cell": {"a": 7.147, "c": 8.737}, "sites": [["Ag", "4a", 0, 0.1809, 0], ["Ag", "4a", 0, 0.738, 0], ["Ag", "4b", 0.5, 0.7991, 0], ["Sb", "4b", 0.5, 0.279, 0], ["O", "8d", 0.0864, 0.3047, 0.7337], ["O", "8d", 0.3042, 0.4842, 0.9799]], "relaxed_in": "r²SCAN", "starting_structure": "a calculated one from the Materials Project"}, "ground_state": {"method": "r²SCAN", "program": "dft", "energy_above_hull_meV_per_atom": 6, "band_gap_eV": 0.25, "band_gap_with_spin_orbit_eV": 0.22, "magnetic_order": "none"}, "notes_on_the_results": {"notes": ["With 1% less and more volume (steps of 0.01 in ln V), and the shape and atoms relaxed, the pressure changes by +0.96 and −0.91 GPa, which is a bulk modulus of 93.7 GPa. Each 1% of volume changes a by 0.42% and c by 0.15%.", "The r²SCAN gap changes by −17 meV when squeezed and by +18 meV when stretched, so dE/d ln V is 1.74 eV and dE/dP is −18.5 meV per GPa.", "The least direct gap changes by −7 meV when squeezed and by +5 meV when stretched, so its dE/d ln V is 0.63 eV and its dE/dP is −6.8 meV per GPa.", "Its elastic constants didn't settle whether the structure is mechanically stable, and these results are for it with its symmetry kept.", "A slope of under 1 eV in the volume is within the method's error, so even its sign is unsure."]}, "run_times": {"this_property": ["r²SCAN relaxation in a fixed cell, 5 runs (32 atoms, 96 k-points): from 63 s (1 step) to 4.0 min (7 steps) on 16 vCPUs (AMD EPYC), summing to 12 min.", "r²SCAN single point with band energies, 3 runs (32 atoms, 54 k-points, bands at 40 k-points): 24 to 31 s each on 16 vCPUs (AMD EPYC), summing to 81 s.", "Together these used 3.5 vCPU-hours."]}}